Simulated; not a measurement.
{"formula": "ZnInGaO4", "crystal": "ordered InGaZnO4", "space_group": "R3m", "property": "how much a point defect lowers the lattice thermal conductivity", "of": {"defect": "B between the atoms", "charge": 3, "unpaired_electrons": 0, "masses_amu": {"B": 10.8}, "1e20_per_cm3_as_percent_of_the_atoms": 0.12}, "series": ["Defects between the atoms in ordered InGaZnO4, at a charge of +3, as scatterers of heat", "B between the atoms in ordered InGaZnO4, at each charge, as a scatterer of heat", "B between the atoms in different crystals, at a charge of +3, as a scatterer of heat"], "method": {"programs": "VASP 6.6.1 for the forces, phono3py 4.13 for three-phonon scattering and the Boltzmann equation, FourPhonon 1.3 for four-phonon scattering, and our own scripts for the sum over the three lowest branches, isotope scattering (by Tamura's formula), relaxations, force constants and T-matrix", "steps": ["The defect's spin and starting structure were taken from a separate search of ours in VASP, among several structures.", "It was relaxed in r²SCAN in supercells of 63 and 175 sites, and from r²SCAN's structure in HSE06 and in PBEsol in 63, each at that method's own lattice constants, in a uniform background charge. Its distances and stretching constants are given for the large supercell in r²SCAN, and for the small one in the other two.", "In each of those, force constants were calculated for the guest and its first neighbours, and for any far-moved or spin-bearing atoms and their neighbours, by moves of ±0.02 Å, with symmetry used for equivalent atoms. HSE06 and PBEsol take the change from the small supercell to the large one from r²SCAN. Further out, to about 9 Å, the change in the force constants comes from the defect's strain and the pure crystal's third-order constants.", "Each phonon's rate of scattering is the T-matrix's, which holds to all orders for one defect in an endless crystal (after Mingo and others, 2010). It's averaged over the defect's orientations, multiplied by the concentration, and added to the phonon's other rates. A rate that is given for a frequency is a weighted mean over the phonons within about 12% of it, each scaled to it as the fourth power (or within about 20% and as the square, for the pure crystal's). So near a sharp resonance it can be far from the rate at that very frequency. Mass and bonds interfere, so their separate parts don't add up to the whole. A resonance here is a frequency at which one scattering channel's phase shift rises through an odd multiple of π/2, where that channel scatters as strongly as it can. It may be sharp or very broad, and is counted only if the shift goes on by at least 0.1π before it falls back. The shifts are found with the crystal's spectrum smoothed over about 0.2% of its highest frequency, so a resonance that needs a sharper feature of that spectrum, such as a flat band's edge, isn't counted. In 200 tests on coarser grids of frequencies and wavevectors, 96% gave the same result within 3%. In the others the lowest resonance moved by up to 60%, or was found on only one grid.", "The pure crystal was relaxed in each method, at 0 K and with no thermal expansion. HSE06's was relaxed in r²SCAN with the hybrid's change in the forces and stress added, as found in a supercell of 63 atoms.", "Its harmonic force constants come from moving each atom by ±0.02 Å, in r²SCAN in a supercell of 224 atoms. HSE06's and PBEsol's are those, plus the method's own difference from r²SCAN in 63 atoms. Each supercell has one k-point, away from Γ, and a cutoff of 420 eV. The dipoles' long-range part has VASP's Born charges in PBEsol, and the electronic permittivity in r²SCAN from our DFT code. It's multiplied by 1.07 in HSE06 and 0.89 in PBEsol, as fitted to their distant force constants.", "Its third- and fourth-order constants were fitted to the forces in small, randomly shaken supercells, in r²SCAN and in PBEsol. HSE06 has no fit of its own. It takes r²SCAN's, with the third order multiplied by 0.97, the ratio of the two methods' cubic forces in one shaken supercell.", "The conductivity is the lattice's alone, with three-phonon, four-phonon and natural isotope scattering, and is a mean over directions unless one is named. Relaxation times were summed over a mesh of 4,761 wavevectors, except in the three lowest branches, which our own script summed over 6,000 distinct ones that crowd towards Γ. There the three- and four-phonon rates are interpolated, with the three-phonon ones near Γ calculated on meshes two and four times as fine. For longer waves than were calculated, both are taken to fall as the square of the frequency. What the full solution of the Boltzmann equation adds to the relaxation times' result was taken from a mesh of 729 wavevectors, and the tunnelling between branches was added."], "known_error": "This method missed our pass mark against measurements at 300 K. For 11 impurities that give few free carriers, r²SCAN's added thermal resistivity is typically off by a factor of 1.6, either way, where the mark was 1.5. The worst three are off by 2.5 to 3, and the conductivity itself typically by 22%. Of 21 pairs of their samples that differ clearly, 15 are in the right order. A twelfth impurity gave no result. No oxide or interstitial is in that check. It's much worse for dopants that give free carriers. For five in Si, 3C-SiC and GaN, the measured added resistivity is typically four times r²SCAN's, and can be far more, probably because the carriers' own scattering is left out. So these values aren't those of a crystal with that many free carriers. The change in the force constants is cut off beyond the nearest atoms, in every method alike. Against r²SCAN's own forces for a frozen sound wave, on ten dopants, that put the bonds' part of the scattering off by about 10% in the middle of the acoustic band, and by a typical factor of 1.5 (2.7 at worst) at the lowest frequencies tested, either way. Against published calculations of 12 defects, r²SCAN's added resistivity is within 40% for nine. For three shallow dopants it's about two to four times smaller than theirs, which we haven't explained."}, "results": {"r²SCAN": {"mean_conductivity_at_300_K_without_free_carriers_W_per_m_K": {"pure": 24.6, "1e17 per cm³": 24.6, "1e18 per cm³": 24.3, "1e19 per cm³": 22.2, "1e20 per cm³": 14.8, "1e21 per cm³": 6.83}, "defects_per_cm3_that_lower_it_by": {"a tenth": 1e+19, "half": 1.9e+20}, "with_1e20_defects_per_cm3": {"fall_at_300_K_percent": 40, "added_thermal_resistivity_at_300_K_m_K_per_kW": 27, "conductivity_at_300_K_with_part_of_the_scattering_W_per_m_K": {"the change of the bonds alone, as if the guest had no mass": 14.9}, "other_conductivities_W_per_m_K": {"across c, at 300 K": {"pure": 27.8, "with_defects": 16.5}, "along c, at 300 K": {"pure": 18.2, "with_defects": 11.6}, "at 200 K": {"pure": 43.5, "with_defects": 21.7}, "at 400 K": {"pure": 17.2, "with_defects": 11.5}, "at 600 K": {"pure": 10.6, "with_defects": 7.96}, "with boundaries that limit free paths to 20 nm, at 300 K": {"pure": 5.76, "with_defects": 4.19}, "with boundaries that limit free paths to 100 nm, at 300 K": {"pure": 10.4, "with_defects": 6.16}, "with boundaries that limit free paths to 1000 nm, at 300 K": {"pure": 17.0, "with_defects": 9.01}}, "below_which_half_of_the_heat_is_carried_by_relaxation_times_at_300_K": {"frequency_THz": {"pure": 1.7}, "free_path_nm": {"pure": 180}}, "mean_scattering_rates_of_phonons_at_300_K_per_ns": {"0.5 THz": {"by_the_defects": 0.21, "by_their_bonds_alone": 0.21, "in_the_pure_crystal": 1.8}, "1 THz": {"by_the_defects": 4.8, "by_their_bonds_alone": 4.7, "in_the_pure_crystal": 8.0}, "1.5 THz": {"by_the_defects": 53, "by_their_bonds_alone": 50, "in_the_pure_crystal": 21}, "2 THz": {"by_the_defects": 190, "by_their_bonds_alone": 190, "in_the_pure_crystal": 37}, "3 THz": {"by_the_defects": 120, "by_their_bonds_alone": 120, "in_the_pure_crystal": 130}, "4 THz": {"by_the_defects": 140, "by_their_bonds_alone": 130, "in_the_pure_crystal": 170}}}, "lowest_resonance": {"frequency_THz": 2.0}, "the_guest's_neighbours": [{"to": "1 O", "distance_Å": 1.38, "stretching_constant_eV_per_Å2": 24.9}, {"to": "2 O", "distance_Å": 1.4, "stretching_constant_eV_per_Å2": 20.8}, {"to": "2 Zn", "distance_Å": 2.42, "stretching_constant_eV_per_Å2": 4.8}, {"to": "1 In", "distance_Å": 2.52, "stretching_constant_eV_per_Å2": 5.8}], "principal_stiffnesses_against_moving_that_atom_alone_eV_per_Å2": {"B": [14.6, 43.3, 47.7]}}, "HSE06": {"mean_conductivity_at_300_K_without_free_carriers_W_per_m_K": {"pure": 25.5, "1e17 per cm³": 25.5, "1e18 per cm³": 25.1, "1e19 per cm³": 22.8, "1e20 per cm³": 15.1, "1e21 per cm³": 6.95}, "defects_per_cm3_that_lower_it_by": {"a tenth": 9.5e+18, "half": 1.8e+20}, "with_1e20_defects_per_cm3": {"fall_at_300_K_percent": 41, "added_thermal_resistivity_at_300_K_m_K_per_kW": 27, "conductivity_at_300_K_with_part_of_the_scattering_W_per_m_K": {"the change of the bonds alone, as if the guest had no mass": 15.2}, "other_conductivities_W_per_m_K": {"across c, at 300 K": {"pure": 28.7, "with_defects": 16.7}, "along c, at 300 K": {"pure": 19.1, "with_defects": 12.0}, "at 200 K": {"pure": 44.8, "with_defects": 22.0}, "at 400 K": {"pure": 17.8, "with_defects": 11.7}, "at 600 K": {"pure": 11.0, "with_defects": 8.16}, "with boundaries that limit free paths to 20 nm, at 300 K": {"pure": 5.88, "with_defects": 4.26}, "with boundaries that limit free paths to 100 nm, at 300 K": {"pure": 10.7, "with_defects": 6.24}, "with boundaries that limit free paths to 1000 nm, at 300 K": {"pure": 17.4, "with_defects": 9.03}}, "below_which_half_of_the_heat_is_carried_by_relaxation_times_at_300_K": {"frequency_THz": {"pure": 1.7}, "free_path_nm": {"pure": 180}}, "mean_scattering_rates_of_phonons_at_300_K_per_ns": {"0.5 THz": {"by_the_defects": 0.23, "by_their_bonds_alone": 0.23, "in_the_pure_crystal": 1.7}, "1 THz": {"by_the_defects": 5.1, "by_their_bonds_alone": 5.0, "in_the_pure_crystal": 8.2}, "1.5 THz": {"by_the_defects": 55, "by_their_bonds_alone": 52, "in_the_pure_crystal": 20}, "2 THz": {"by_the_defects": 200, "by_their_bonds_alone": 190, "in_the_pure_crystal": 35}, "3 THz": {"by_the_defects": 110, "by_their_bonds_alone": 110, "in_the_pure_crystal": 120}, "4 THz": {"by_the_defects": 140, "by_their_bonds_alone": 140, "in_the_pure_crystal": 170}}}, "lowest_resonance": {"frequency_THz": 2.1}, "the_guest's_neighbours": [{"to": "1 O", "distance_Å": 1.37, "stretching_constant_eV_per_Å2": 26.5}, {"to": "2 O", "distance_Å": 1.4, "stretching_constant_eV_per_Å2": 21.0}, {"to": "2 Zn", "distance_Å": 2.41, "stretching_constant_eV_per_Å2": 5.0}, {"to": "1 In", "distance_Å": 2.49, "stretching_constant_eV_per_Å2": 6.2}], "principal_stiffnesses_against_moving_that_atom_alone_eV_per_Å2": {"B": [15.2, 46.5, 50.0]}}, "PBEsol": {"mean_conductivity_at_300_K_without_free_carriers_W_per_m_K": {"pure": 23.3, "1e17 per cm³": 23.3, "1e18 per cm³": 23.0, "1e19 per cm³": 20.7, "1e20 per cm³": 13.4, "1e21 per cm³": 6.0}, "defects_per_cm3_that_lower_it_by": {"a tenth": 8.4e+18, "half": 1.6e+20}, "with_1e20_defects_per_cm3": {"fall_at_300_K_percent": 43, "added_thermal_resistivity_at_300_K_m_K_per_kW": 32, "conductivity_at_300_K_with_part_of_the_scattering_W_per_m_K": {"the change of the bonds alone, as if the guest had no mass": 13.5}, "other_conductivities_W_per_m_K": {"across c, at 300 K": {"pure": 26.2, "with_defects": 14.8}, "along c, at 300 K": {"pure": 17.5, "with_defects": 10.6}, "at 200 K": {"pure": 41.0, "with_defects": 19.4}, "at 400 K": {"pure": 16.3, "with_defects": 10.4}, "at 600 K": {"pure": 10.2, "with_defects": 7.38}, "with boundaries that limit free paths to 20 nm, at 300 K": {"pure": 5.48, "with_defects": 3.96}, "with boundaries that limit free paths to 100 nm, at 300 K": {"pure": 9.81, "with_defects": 5.71}, "with boundaries that limit free paths to 1000 nm, at 300 K": {"pure": 16.0, "with_defects": 8.13}}, "below_which_half_of_the_heat_is_carried_by_relaxation_times_at_300_K": {"frequency_THz": {"pure": 1.6}, "free_path_nm": {"pure": 190}}, "mean_scattering_rates_of_phonons_at_300_K_per_ns": {"0.5 THz": {"by_the_defects": 0.33, "by_their_bonds_alone": 0.33, "in_the_pure_crystal": 1.9}, "1 THz": {"by_the_defects": 8.6, "by_their_bonds_alone": 8.4, "in_the_pure_crystal": 8.4}, "1.5 THz": {"by_the_defects": 100, "by_their_bonds_alone": 97, "in_the_pure_crystal": 22}, "2 THz": {"by_the_defects": 200, "by_their_bonds_alone": 200, "in_the_pure_crystal": 40}, "3 THz": {"by_the_defects": 130, "by_their_bonds_alone": 130, "in_the_pure_crystal": 120}, "4 THz": {"by_the_defects": 120, "by_their_bonds_alone": 120, "in_the_pure_crystal": 190}}}, "lowest_resonance": {"frequency_THz": 1.9}, "the_guest's_neighbours": [{"to": "1 O", "distance_Å": 1.38, "stretching_constant_eV_per_Å2": 25.0}, {"to": "2 O", "distance_Å": 1.41, "stretching_constant_eV_per_Å2": 19.1}, {"to": "2 Zn", "distance_Å": 2.41, "stretching_constant_eV_per_Å2": 4.7}, {"to": "1 In", "distance_Å": 2.5, "stretching_constant_eV_per_Å2": 5.6}], "principal_stiffnesses_against_moving_that_atom_alone_eV_per_Å2": {"B": [12.7, 42.3, 45.8]}}}, "agreement": "At 300 K, 1e20 of these defects per cm³ lower the mean conductivity by 40% in r²SCAN, 41% in HSE06 and 43% in PBEsol. So the methods agree closely on the added resistivity, whose largest value is 1.19 times the smallest. The lowest resonance is at 2.0 THz in r²SCAN, 2.1 THz in HSE06 and 1.9 THz in PBEsol.", "structure": {"host": {"cell_in_Å": {"r²SCAN": {"a": 3.317, "c": 25.809}, "HSE06": {"a": 3.313, "c": 25.837}, "PBEsol": {"a": 3.317, "c": 25.791}}, "sites_in_r²SCAN": [["Zn", "3a", 0.0, 0.0, -0.0004], ["In", "3a", 0.0, 0.0, 0.2153], ["Ga", "3a", 0.0, 0.0, 0.4313], ["O", "3a", 0.0, 0.0, 0.0973], ["O", "3a", 0.0, 0.0, 0.3548], ["O", "3a", 0.0, 0.0, 0.507], ["O", "3a", 0.0, 0.0, 0.9232]], "starting_structure": "a calculated one from the Materials Project"}, "the_guest's_place_in_r²SCAN_as_fractions_of_the_cell": [0.756, 0.879, 0.286], "nearby_atoms_in_r²SCAN_in_Å_from_the_guest_with_x_along_a_and_y_in_the_plane_of_a_and_b": [["B", 0.0, 0.0, 0.0], ["O", 0.47, 0.27, 1.27], ["O", -0.84, 0.93, -0.61], ["O", 0.38, -1.19, -0.61], ["Zn", 0.65, -1.82, 1.47], ["Zn", -1.26, 1.47, 1.46], ["In", 0.71, 0.4, -2.38], ["O", 2.2, 1.27, -0.88], ["Zn", 2.32, 1.34, 1.12], ["O", -1.07, -0.62, -2.93], ["O", -2.71, -1.57, -0.76], ["In", -2.73, 0.3, -1.85], ["O", -2.76, 0.33, 1.81], ["In", -1.1, -2.52, -1.85], ["O", -1.09, -2.56, 1.81], ["Zn", -2.73, -1.59, 1.22]]}, "notes": {"on all the methods": ["These values are for this defect alone, spread at random, with no clusters or precipitates. The higher concentrations may be far more than the crystal can dissolve.", "A charged defect comes with free carriers or with other defects that balance its charge, and their own scattering is left out, as is any heat that carriers conduct. For a shallow dopant, the free carriers can scatter more than the dopant does.", "The charge's pull on the ions is included only within the supercell. In 16 tests in r²SCAN, carrying it on to 11 Å by Coulomb's law typically raised the added resistivity by about 10% (from −4 to +21%), so it's probably a little low here, unless other charges screen that pull. The rates at the lowest frequencies typically rose by half, and at most nearly threefold, while some others fell. In 56 more tests it moved the lowest resonance by over 10% in about a tenth, and at most by a factor of two.", "Spin–orbit coupling is left out.", "In r²SCAN, the added resistivity at 1e20 per cm³ changes by 0.34% without the finest mesh of wavevectors, by relaxation times.", "The real material's atoms are disordered, which scatters phonons strongly. This ordered model conducts much better, so a defect lowers its conductivity by a larger share.", "The pure crystal's own force constants and scattering rates were calculated once beforehand, in 1,491 core-hours, which the runs below leave out.", "VASP prints its BRMIX warning once in a charged cell's first, rough run, since that starts from neutral atoms' density. That one is harmless."]}, "run_times": ["r²SCAN relaxation in VASP, 2 runs (64 atoms): 332 to 1,554 s each on 16 vCPUs (AMD EPYC, Intel Xeon).", "r²SCAN force constants in VASP, 4 runs (64 atoms): 886 to 3,649 s each on 16 vCPUs (AMD EPYC, Intel Xeon).", "the change in the force constants, and the supercell's stability, 4 runs: 1 to 3 s each on 4 vCPUs (AMD EPYC, Intel Xeon).", "r²SCAN relaxation in VASP, 3 runs (176 atoms): 911 to 2,596 s each on 32 vCPUs (AMD EPYC, Intel Xeon).", "r²SCAN force constants in VASP, 24 runs (176 atoms): 1,969 to 9,636 s each on 32 vCPUs (AMD EPYC, Intel Xeon).", "the T-matrix, and the Boltzmann equation in phono3py, 3 runs: 194 to 246 s each on 16 vCPUs (Intel Xeon).", "the scattering's phase shifts, for any resonances, 3 runs: 81 to 102 s each on 16 vCPUs (AMD EPYC, Intel Xeon).", "HSE06 relaxation in VASP (64 atoms): 1,380 s on 16 vCPUs (Intel Xeon).", "HSE06 force constants in VASP, 13 runs (64 atoms): 1,550 to 4,219 s each on 16 vCPUs (AMD EPYC, Intel Xeon).", "PBEsol relaxation in VASP (64 atoms): 240 s on 16 vCPUs (Intel Xeon).", "PBEsol force constants in VASP (64 atoms): 3,498 s on 16 vCPUs (AMD EPYC)."]}